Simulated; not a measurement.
{"formula": "Ag6TiF12", "space_group": "R-3", "property": "magnetocrystalline anisotropy and orbital moments", "method": {"name": "r²SCAN with spin–orbit coupling, by second variation with a local stand-in for r²SCAN's exchange–correlation kernel in the spins' response", "program": "dft", "known_error": "On 20 ferromagnetic metals in our tests, given their measured structures and orders, it had the measured easy direction for 15 and the anisotropy constant within a factor of two for 10, but another order can reverse its sign."}, "notes": ["These values belong to the calculated collinear order, which may well not be the real one, and another order would have others.", "The finest k-mesh has 1,280 points, with 157 empty bands and a smearing of 0.1 eV.", "An element's sites are numbered as they come in the structure.", "The remaining notes are on the crystal's structure and ground state.", "Without a U, r²SCAN can turn an insulating oxide or halide with moments into a metal.", "r²SCAN can give a metal moments that are too large, or that the real one lacks, and can choose the wrong order."], "values": {"anisotropy_constant_MJ_per_m3": null}, "structure": {"cell": {"a": 10.072, "c": 9.614}, "sites": [["Ag", "18f", 0.0414, 0.2464, 0.65], ["Ti", "3a", 0, 0, 0], ["F", "18f", 0.021, 0.234, 0.3993], ["F", "18f", 0.0558, 0.1742, 0.8899]], "relaxed_in": "r²SCAN", "starting_structure": "a calculated one from the Alexandria database"}, "ground_state": {"method": "r²SCAN", "program": "dft", "energy_above_hull_meV_per_atom": 7, "magnetic_order": "ferromagnetic"}, "notes_on_the_results": {"notes": ["None of the figures below is given as a value, since it is an oxide or a halide that comes out as a metal, which is often false and then spoils the anisotropy.", "Spin–orbit coupling is added to the collinear state by second variation. In r²SCAN the spin moments within atomic spheres are Ag 0.22, F1 0.09 μB. The net spin moment gives μ₀M = 0.08 T.", "The easy axis comes out as c. Spins at right angles to it, along a, cost 0.016 meV per magnetic atom more, so K = 0.05 MJ/m³, to within about 1.03 from the k-points and their smearing.", "Orbital moments within atomic spheres, in second variation, with the spins along c and then along a, and positive where parallel to the atom's spin: Ag 0.080 and 0.064; F1 −0.011 and −0.007 μB.", "The remaining notes are on the crystal's structure and ground state.", "The ground state's Fermi level lies about 0.3 eV below a gap of about 1.8 eV, with 2 holes between them for every 19 atoms."]}, "run_times": {"this_property": ["r²SCAN single point with force-theorem magnetic anisotropy, 2 runs (19 atoms, 160 k-points, spin-polarised): 64 s and 7.5 min (1,280-point k-mesh for the non-self-consistent bands) on 16 vCPUs (AMD EPYC).", "pymatgen, Ewald sums of magnetic dipoles: 1 s on 4 vCPUs (AMD EPYC).", "Together these used 2.3 vCPU-hours."]}}